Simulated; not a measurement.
{"formula": "C11H19NO8", "space_group": "P2_1", "property": "refractive index and optical absorption", "method": {"name": "r²SCAN+rVV10 by independent particles, moved to HSE06's gap, without excitons, local fields, phonons or spin–orbit coupling", "program": "dft", "known_error": "In our tests on three crystals of molecules or rare-gas atoms the refractive index was 6 to 9% too high, partly because their relaxed cells are denser than the measured ones."}, "notes": ["The onsets rest on HSE06's gap, which is too narrow in such crystals, and leave out excitons, which lower a real edge and so take back much of that error, or reverse it. In our two tests, that gap lay 0.3 and 0.4 eV above the measured edge of absorption.", "The remaining notes are on the crystal's structure and ground state.", "In a crystal of molecules, the gap in r²SCAN+rVV10 was typically 35 to 45% narrower than by G₀W₀ in our tests."], "structure": {"cell": {"a": 7.236, "b": 8.884, "c": 10.034, "beta": 95.68}, "sites": [["C", "2a", 0.006, 0, 0.218], ["C", "2a", 0.0373, 0.4274, 0.3498], ["C", "2a", 0.0516, 0.8884, 0.135], ["C", "2a", 0.1179, 0.3456, 0.9542], ["C", "2a", 0.183, 0.5437, 0.8236], ["C", "2a", 0.1901, 0.1898, 0.9163], ["C", "2a", 0.2, 0.6445, 0.4508], ["C", "2a", 0.2874, 0.3856, 0.5224], ["C", "2a", 0.3535, 0.4781, 0.299], ["C", "2a", 0.3725, 0.1464, 0.9946], ["C", "2a", 0.4703, 0.4241, 0.6042], ["H", "2a", 0.0125, 0.9979, 0.7345], ["H", "2a", 0.0522, 0.3105, 0.3208], ["H", "2a", 0.0582, 0.9379, 0.5734], ["H", "2a", 0.0817, 0.1093, 0.9376], ["H", "2a", 0.0986, 0.3471, 0.061], ["H", "2a", 0.1061, 0.6435, 0.5289], ["H", "2a", 0.141, 0.7081, 0.3641], ["H", "2a", 0.1771, 0.3845, 0.5891], ["H", "2a", 0.2284, 0.0396, 0.3466], ["H", "2a", 0.2994, 0.2717, 0.4828], ["H", "2a", 0.3108, 0.8408, 0.1954], ["H", "2a", 0.2984, 0.5513, 0.2174], ["H", "2a", 0.3222, 0.2383, 0.7598], ["H", "2a", 0.3348, 0.6878, 0.4891], ["H", "2a", 0.3585, 0.3622, 0.2639], ["H", "2a", 0.4077, 0.0326, 0.9626], ["H", "2a", 0.4892, 0.5174, 0.3404], ["H", "2a", 0.4836, 0.1423, 0.1766], ["H", "2a", 0.4816, 0.2233, 0.9675], ["O", "2a", 0.0938, 0.0662, 0.3268], ["O", "2a", 0.2044, 0.8085, 0.1286], ["O", "2a", 0.2103, 0.1819, 0.7782], ["O", "2a", 0.2537, 0.4579, 0.9289], ["O", "2a", 0.2758, 0.641, 0.7754], ["O", "2a", 0.3564, 0.1515, 0.1338], ["O", "2a", 0.4257, 0.0245, 0.4324], ["O", "2a", 0.503, 0.341, 0.706], ["N", "2a", 0.2233, 0.4854, 0.4062]], "relaxed_in": "r²SCAN+rVV10", "starting_structure": "a measured one from the Crystallography Open Database"}, "values": {"refractive_index_at_long_wavelengths": 1.62, "electronic_permittivity": 2.62, "refractive_index_at_589_nm": 1.64, "refractive_index_at_589_nm_by_polarisation": {"at 26° from c": 1.62, "along b": 1.66, "at 21° from a": 1.66}, "birefringence_at_long_wavelengths": 0.029, "birefringence_at_589_nm": 0.041, "abbe_number": 36, "onset_of_direct_absorption_at_1_per_μm_eV": 4.74, "onset_above_band_gap_eV": 0.02, "onset_of_direct_absorption_at_10_per_μm_eV": 4.74, "direct_absorption_at_589_nm_per_μm": 0, "efficiency_of_an_ideal_solar_cell_0.5_μm_thick_by_direct_absorption_percent": 0.0}, "ground_state": {"method": "r²SCAN+rVV10", "program": "dft", "energy_above_hull_meV_per_atom": 199, "magnetic_order": "none"}, "notes_on_the_results": {"notes": ["Every transition is moved up by 0.96 eV, which makes the least direct gap 4.74 eV, as in HSE06. The band gap in HSE06 is 4.72 eV, and without phonons nothing is absorbed between the two.", "The transition across r²SCAN+rVV10's least direct gap, at Γ, is weak: its Kane energy 2|p|²/m is 0.56 eV, as a mean over polarisations. The first transition at that point whose mean Kane energy is 1 eV or more lies 0.07 eV higher. But absorption is strong just above that gap, so the transition across the least direct gap doesn't describe the edge.", "Some polarisation reaches 1 per μm at 4.74 eV, and each has done so by 5.57 eV. But they don't all reach it at once until 6.52 eV.", "Up to 12 eV, the mean ε₂, smoothed by 0.1 eV, has 5 peaks, of which the lowest in energy and the most prominent are 3.8 at 4.8 eV, 0.56 at 6.1 eV, 2.0 at 7.8 eV and 1.5 at 10.3 eV.", "The remaining notes are on the crystal's structure and ground state.", "Its volume ends 6% smaller than in the measured structure from which it began. The calculation leaves out thermal and zero-point expansion."]}, "run_times": {"this_property": ["HSE06 single point with band energies (78 atoms, 12 k-points, bands at 6 k-points): 69 s on 16 vCPUs (Intel Xeon).", "r²SCAN+rVV10 single point with independent-particle optics (78 atoms, 36 k-points, 285 bands, k·p interpolation between the k-points): 2.1 min on 16 vCPUs (Intel Xeon).", "r²SCAN+rVV10 single point with independent-particle optics (78 atoms, 36 k-points, 1 k-point for the optics, 111 empty bands): 48 s on 16 vCPUs (AMD EPYC).", "Together these used 64 vCPU-minutes."]}}